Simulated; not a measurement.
{"formula": "Mg2NbN3", "space_group": "C2/c", "property": "point defect", "of": {"defect": "Mg on Nb's site"}, "method": {"name": "HSE06 supercell at one k-point, with the atoms held where r²SCAN left them after a search in PBEsol, and corrected for its size", "program": "VASP 6.6.1, with our DFT code for the band gap and the permittivities, and pydefect 0.10.1 for the correction", "known_error": "This sort of defect wasn't checked systematically, but donors' levels deeper than 0.1 eV were 0.3 eV from measured ones on average, and anion vacancies' 0.5 eV; it binds localised holes less deeply than our study in r²SCAN, by up to 2 eV in the widest gaps."}, "notes": ["Charges from +3 to −3 were calculated, in a supercell of 72 atoms whose images lie 9.5 Å apart. There, at one mean-value k-point, away from Γ, VASP relaxed 23 defect structures with PBEsol, and then, with r²SCAN, the best at each charge that the defect held. A relaxation stops, often at its first step in the second functional, once it is predicted to gain under 4 meV more in the first or 8 meV in the second, and that gain is counted. One that runs out of steps may have up to 50 meV left. The size correction (after Kumagai and Oba) uses a static permittivity of 11 to 76 by axis.", "Only the nearest neighbours are listed, so longer bonds may be left out.", "The remaining notes are on the crystal's structure and ground state.", "The gap in r²SCAN is typically 20 to 30% too narrow, by our tests."], "caution": "Some of these results are doubtful; see the notes after them.", "structure": {"cell": {"a": 9.485, "b": 6.153, "c": 5.7, "beta": 117.83}, "sites": [["Mg", "8f", 0.1649, 0.0806, 0.0772], ["Nb", "4e", 0, 0.4106, 0.25], ["N", "4e", 0, 0.0995, 0.25], ["N", "8f", 0.1563, 0.4303, 0.0736]], "relaxed_in": "r²SCAN", "starting_structure": "a calculated one from the Materials Project"}, "values": {"host_band_gap_eV": 2.31, "stable_charges": null, "transition_levels": [{"charges": "+2/-2", "above_valence_band_eV": null, "below_conduction_band_eV": null}, {"charges": "-2/-3", "above_valence_band_eV": 0.92, "below_conduction_band_eV": 1.39}]}, "ground_state": {"method": "r²SCAN", "program": "our DFT code", "energy_above_hull_meV_per_atom": 0, "magnetic_order": "none"}, "notes_on_the_results": {"notes": ["VASP then ran HSE06 on seven of the defect's structures and on the perfect cell, with the atoms held. Those are the states that were stable in r²SCAN or might become so, and the hybrid hasn't tested any other charge. The valence-band top is the perfect cell's highest level, moved by r²SCAN's step from its k-point to the true top, and the gap of 2.3 eV is HSE06's by our DFT code.", "The study in r²SCAN has these doubts. The closed shell at a charge of +1 came out unstable beside a stable open one, from whose structure it wasn't started. So a lower form or spin of it may have been missed, and its energy and levels aren't settled. Whether a charge more positive than −1 is stable isn't known, since that turns on an energy that this method can't give. The hybrid ran only on its structures, so a level beside a charge of +1 isn't settled here either.", "As the Fermi level rises through the gap, the defect's charge seems to go from +2 to −2, then −3. (+2/−2) isn't settled, and came out 0.47 eV above the valence-band top and 1.84 eV below the conduction-band bottom. It takes more than one electron at once (negative U), and there the charge +1 lies 0.11 eV higher, 0 lies 0.22 eV higher and −1 lies 0.35 eV higher. (−2/−3) lies 0.92 eV above the valence-band top and 1.39 eV below the conduction-band bottom.", "Counting from the valence-band top, the study from r²SCAN's energies, in the same gap, has (+2/−2) unsettled at 0.38 eV; (−2/−3) at 0.99 eV. That study's energy at a charge of −2 isn't plain r²SCAN's, whose self-interaction tends to spread a carrier. The trapped hole's energy is taken from its orbital, as calculated in the same structure without that carrier. Not all of that study's levels are settled.", "At a charge of −3, it has 5 N at 2.02 to 2.25 Å, where Nb had 5 N at 1.91 to 2.15 Å. At a charge of −2, with one unpaired electron and 61% of the atoms' spin on one N, it has 5 N at 2.05 to 2.22 Å, where Nb had 5 N at 1.91 to 2.15 Å. At a charge of +2, with one unpaired electron and 80% of the atoms' spin on two N, it has 4 N at 1.96 to 2.05 Å, where Nb had 5 N at 1.91 to 2.15 Å (of which 1 N is now 2.53 Å away), and lies 0.5 Å off the site, and one N atom has moved 1.7 Å off its site, and two N have formed a bond of 1.21 Å.", "At a charge of +1, HSE06 leaves a force of 1.4 eV/Å, net of any in the perfect cell, on an atom of a localised state that misses being stable by 0.11 eV, so that state might gain up to some tenths of an eV by relaxing. With self-interaction taken out, the study in r²SCAN traps a hole 0.99 eV from the valence-band top, at a charge of −2. Methods can differ by half an eV or more on such a carrier, even on one structure."]}, "run_times": {"this_property": ["Our DFT code, r²SCAN single point (12 atoms, 60 k-points): 6 s on 4 vCPUs (Intel Xeon 6975P-C).", "Our DFT code, HSE06 single point with band energies (12 atoms, 60 k-points, bands at 5 k-points): 46 s on 16 vCPUs (AMD EPYC).", "Our DFT code, r²SCAN single point with band energies (12 atoms, 5×5×5 k-mesh, bands at 4 k-points): 9 s on 4 vCPUs (AMD EPYC).", "Our DFT code, r²SCAN DFPT Γ-point phonons, permittivity and Born charges with their ground state (12 atoms, 105 k-points, further k-points of its own for the field's response): 44 s on 16 vCPUs (Intel Xeon).", "pydefect, finite-size charge corrections, 38 runs: 2 to 13 s each on 4 vCPUs (AMD EPYC), summing to 2.5 min.", "Its runs, timed or not, include those on the perfect crystal, and the semilocal search for the defect's structures."]}}